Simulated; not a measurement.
{"formula": "TiTa3N4", "space_group": "Pm-3m", "property": "plasma frequency and Fermi velocity", "method": {"name": "r²SCAN", "program": "The DFT code and BoltzTraP2 26.3.1", "known_error": "In our tests on 28 metals, its plasma frequencies missed the measured ones by 13% in the median and were mostly too high, most of all in the magnets Fe and FeSn, at 1.7 and 2.6 times the measured."}, "notes": ["BoltzTraP2 interpolated the bands from 231 irreducible k-points. The sums over the Fermi surface are at 300 K, without spin–orbit coupling. The plasma frequency is Drude's, unscreened. All electrons are taken to have one mean free path λ, which isn't calculated. Correlations that make electrons heavier are left out."], "values": {"plasma_frequency_eV": 10.41, "rms_fermi_velocity_1e5_m_per_s": 10.3, "resistivity_times_mean_free_path_1e-16_ohm_m2": 4.77}, "structure": {"cell": {"a": 4.361}, "sites": [["Ti", "1a", 0, 0, 0], ["Ta", "3c", 0, 0.5, 0.5], ["N", "1b", 0.5, 0.5, 0.5], ["N", "3d", 0.5, 0, 0]], "relaxed_in": "r²SCAN", "starting_structure": "an ordered model of a disordered alloy, made by putting other elements into a structure from the Materials Project or the Crystallography Open Database and relaxing it with the learned potential PET-OMat"}, "ground_state": {"method": "r²SCAN", "program": "dft", "energy_above_hull_meV_per_atom": 265, "magnetic_order": "none"}, "run_times": {"this_property": ["r²SCAN single point with band energies, 5 runs (8 atoms, 9×9×9 k-mesh): from 7 s (bands at 44 k-points) to 16 s (bands at 320 k-points) on 4 vCPUs (AMD EPYC), summing to 58 s.", "BoltzTraP2, band interpolation and Boltzmann transport, 3 runs (8 atoms, 8 bands): from 10 s (231 irreducible k-points) to 16 s (110 irreducible k-points) on 4 vCPUs (AMD EPYC), summing to 41 s.", "Together these used 6.6 vCPU-minutes."]}}